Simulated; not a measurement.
{"formula": "Mg2RuGe", "space_group": "P6_3/mmc", "property": "plasma frequency and Fermi velocity", "method": {"name": "r²SCAN", "program": "The DFT code and BoltzTraP2 26.3.1", "known_error": "In our tests on 28 metals, its plasma frequencies missed the measured ones by 13% in the median and were mostly too high, most of all in the magnets Fe and FeSn, at 1.7 and 2.6 times the measured."}, "notes": ["BoltzTraP2 interpolated the bands from 768 irreducible k-points. The sums over the Fermi surface are at 300 K, without spin–orbit coupling. The plasma frequency is Drude's, unscreened. All electrons are taken to have one mean free path λ, which isn't calculated. Correlations that make electrons heavier are left out."], "structure": {"cell": {"a": 4.255, "c": 8.897}, "sites": [["Mg", "4f", "1/3", "2/3", 0.5822], ["Ru", "2c", "1/3", "2/3", 0.25], ["Ge", "2b", 0, 0, 0.25]], "relaxed_in": "r²SCAN", "starting_structure": "a calculated one from the Alexandria database"}, "values": {"plasma_frequency_eV": 4.89, "rms_fermi_velocity_1e5_m_per_s": 5.48, "resistivity_times_mean_free_path_1e-16_ohm_m2": 12.4, "lowest_plasma_frequency_eV": 3.26, "highest_plasma_frequency_eV": 5.53, "resistivity_times_mean_free_path_along_best_axis_1e-16_ohm_m2": 10.9, "resistivity_times_mean_free_path_along_worst_axis_1e-16_ohm_m2": 17.2}, "ground_state": {"method": "r²SCAN", "program": "dft", "energy_above_hull_meV_per_atom": 46, "magnetic_order": "none"}, "notes_on_the_results": {"notes": ["The plasma frequency is 5.53 eV in the ab plane and 3.26 along c, with a root mean square of 4.89. On their own k-mesh, these sums have 0.53 states per eV and atom at the Fermi level.", "The resistivity times λ is 10.9 × 10⁻¹⁶ Ω m² in the ab plane and 17.2 along c, with a harmonic mean of 12.4."]}, "run_times": {"this_property": ["r²SCAN single point with band energies, 2 runs (8 atoms, 405 k-points): 14 s (bands at 64 k-points) and 17 s (bands at 150 k-points) on 4 vCPUs (AMD EPYC).", "r²SCAN single point with band energies, 5 runs (8 atoms, 405 k-points): from 8 s (bands at 312 k-points) to 13 s (bands at 320 k-points) on 16 vCPUs (AMD EPYC), summing to 53 s.", "BoltzTraP2, band interpolation and Boltzmann transport, 4 runs (8 atoms, 5 bands): from 5 s (64 irreducible k-points) to 9 s (768 irreducible k-points) on 4 vCPUs (AMD EPYC), summing to 26 s.", "Together these used 18 vCPU-minutes."]}}